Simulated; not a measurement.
{"formula": "Mg6Sn2Ge", "space_group": "P-3m1", "property": "refractive index and optical absorption", "method": {"name": "r²SCAN by independent particles, moved to HSE06's gap, without excitons, local fields, phonons or spin–orbit coupling", "program": "dft", "known_error": "In our tests on 54 crystals with direct gaps over 1.2 eV, it missed the refractive index measured below the gap by 3% on average, while Abbe numbers were about a quarter too high, and absorption near the edge was often only half the measured."}, "notes": ["The remaining notes are on the crystal's structure and ground state.", "With spin–orbit coupling a gap in r²SCAN is usually too narrow, so it needn't be nearer the real one than the gap without."], "caution": "Some of these results are doubtful; see the notes after them.", "values": {"refractive_index_at_long_wavelengths": 3.86, "electronic_permittivity": 14.9, "refractive_index_at_589_nm": 5.37, "refractive_index_at_589_nm_by_polarisation": {"across c": 5.45, "along c": 5.21}, "birefringence_at_long_wavelengths": 0.017, "birefringence_at_589_nm": 0.237, "abbe_number": null, "onset_of_direct_absorption_at_1_per_μm_eV": 1.36, "onset_above_band_gap_eV": 1.04, "onset_of_direct_absorption_at_10_per_μm_eV": 2.2, "direct_absorption_at_589_nm_per_μm": 6.2, "efficiency_of_an_ideal_solar_cell_0.5_μm_thick_by_direct_absorption_percent": 3.0}, "structure": {"cell": {"a": 4.695, "c": 11.47}, "sites": [["Mg", "2c", 0, 0, 0.24], ["Mg", "2d", "1/3", "2/3", 0.076], ["Mg", "2d", "1/3", "2/3", 0.5848], ["Sn", "2d", "1/3", "2/3", 0.3293], ["Ge", "1a", 0, 0, 0]], "relaxed_in": "r²SCAN", "starting_structure": "a calculated one from the Materials Project"}, "ground_state": {"method": "r²SCAN", "program": "dft", "energy_above_hull_meV_per_atom": 14, "magnetic_order": "none"}, "notes_on_the_results": {"notes": ["Every transition is moved up by 0.05 eV, which makes the least direct gap 0.67 eV, as in HSE06. The band gap in HSE06 is 0.32 eV, and without phonons nothing is absorbed between the two.", "The transition across r²SCAN's least direct gap, at Γ, is weak: its Kane energy 2|p|²/m is 0.40 eV, as a mean over polarisations (0.59 across c and 0.00 along c). That is summed over the 2 transitions within about 0.03 eV of the lowest. The first transition at that point whose mean Kane energy is 1 eV or more lies 0.12 eV higher.", "Direct absorption that is under 1 per μm, but can still matter in a thick piece, begins at the least direct gap of 0.67 eV.", "Some polarisation reaches 1 per μm at 1.30 eV, and at 1.44 eV all of them do, a spread of 0.13 eV. By axis, it is first reached at 1.44 eV across c and 1.30 eV along c.", "Up to 8 eV, the mean ε₂, smoothed by 0.1 eV, has a peak of 64 at 2.9 eV.", "Light of 589 nm lies above the direct gap, so the index there is the real part of a complex one, which we haven't tested and which can change fast with the wavelength. The mean index rises by 1.6655 from 656 to 486 nm, for an Abbe number of 2.6, which doesn't count, since the crystal absorbs at or near those wavelengths.", "Sunlight (AM1.5G) offers 68.7 mA/cm² above the band gap of 0.32 eV, of which a film 500 nm thick on a mirror, with no reflection at its front, absorbs 40.2 by direct transitions. With only the radiative loss of a perfect absorber with that gap, a film's efficiency would be 3.0%. With so indirect a gap a real film also absorbs with a phonon's help, as silicon does, and could be far more efficient.", "Spin–orbit coupling, which is left out, narrows the least direct gap by 0.16 eV, and may move the onsets by as much. The absorption at 589 nm could then be much stronger. A solar cell's efficiency could be far from this one.", "The onsets share the error of HSE06's gap. In our tests on 27 semiconductors to which it gave under 1 eV, HSE06 missed the measured gap by 0.2 eV on average.", "The remaining notes are on the crystal's structure and ground state.", "In r²SCAN, a gap as narrow as this crystal's is often half the real one, or less."]}, "run_times": {"this_property": ["HSE06 single point (9 atoms, 72 k-points): 9 s on 16 vCPUs (AMD EPYC).", "HSE06 single point with band energies (9 atoms, 72 k-points, bands at 3 k-points): 14 s on 16 vCPUs (AMD EPYC).", "r²SCAN single point with independent-particle optics (9 atoms, 144 k-points, 92 bands, k·p interpolation between the k-points): 56 s on 4 vCPUs (AMD EPYC).", "r²SCAN single point with independent-particle optics (9 atoms, 144 k-points, 1 k-point for the optics, 14 empty bands): 11 s on 4 vCPUs (AMD EPYC).", "Together these used 11 vCPU-minutes."]}}